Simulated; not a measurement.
{"formula": "TlPdPu2S4", "space_group": "Cmcm", "property": "orbital make-up of the electronic states", "method": {"name": "r²SCAN, with Löwdin's projections of the states", "program": "our DFT code", "known_error": "In our tests on 61 crystals, our DFT code and VASP agreed within 0.05 eV on a centre and 1 point on a share nine times in ten, but another choice of orbitals often changes a share by 10 to 60% of itself, and typically moves a centre by 0.1 eV, or by 0.3 for an early metal's d and 0.7 for a metal's p."}, "notes": ["Our DFT code projects the states on free atoms' orbitals, made orthogonal by Löwdin's method, and our own script averages over energy, so counts and shares are approximate.", "A shell's centre is the mean energy of the middle 80% of its filled states, over all its element's atoms, and its marks are the means around their 10% and 90% points. Its count includes its share of the bonds, so a formally empty shell has one too.", "Energies are from the Fermi level, and states are counted down to −12 eV, or −17 for Tl 6s, Tl 6p, Pu 6d and S 3p. A shell may have gaps between its marks, so its centre is a mean and needn't be a level. Weight in a distant band can pull a mark far out, and the centre too.", "In reality the 5f states of Pu are much changed by spin–orbit coupling and by correlation, which are left out, so their figures are only a rough guide.", "Densities of states are of both spins, and are converged to about 5%, except beside narrow peaks and in dips. Those at the Fermi level are averaged over about 0.1 eV, so beside a steep edge they take in its tail.", "The rest of the states lies in shells that aren't named, such as most elements' outer s, or in no orbital, as between the atoms. Most metals' empty p shells aren't projected on, so their neighbours' counts and shares take in part of that weight.", "The d shell of Pu is wide enough to take in part of the neighbours' states, so its weight in the filled states and at the Fermi level can be too high.", "These states are calculated without spin–orbit coupling, which would split Tl 6p.", "The remaining notes are on the crystal's structure and ground state.", "A partly filled 5f shell has several states in r²SCAN, and a calculation can end in one that is up to 0.1 eV per atom above the lowest, with another gap and another ranking of the magnetic orders. In our tests, r²SCAN's volumes for metals with moments on plutonium ran from 6% too small to 10% too large.", "The ground state's moments on plutonium are the spins alone, without the orbital moments that spin–orbit coupling brings. The real moments on plutonium, and their order, may be quite different, and in many such metals they vanish.", "DFT can miss strong correlation in the 5f bands of plutonium, so the real states at the Fermi level may be quite different.", "r²SCAN can give a metal moments that are too large, or that the real one lacks, and can choose the wrong order."], "caution": "The crystal's structure or ground state is in some doubt; see the notes after the results.", "values": {"filled_shells": {"Tl 6s": {"electrons_per_atom": 1.9, "centre_eV": -4.7, "lower_mark_eV": -6.4, "upper_mark_eV": -2.2}, "Tl 6p": {"electrons_per_atom": 0.8, "centre_eV": null, "lower_mark_eV": null, "upper_mark_eV": -1.3}, "Pd 4d": {"electrons_per_atom": 9.1, "centre_eV": -2.61, "lower_mark_eV": -4.7, "upper_mark_eV": -0.8}, "Pu 6d": {"electrons_per_atom": 2.1, "centre_eV": null, "lower_mark_eV": null, "upper_mark_eV": -1.4}, "Pu 5f": {"electrons_per_atom": 5.3, "centre_eV": -1.02, "lower_mark_eV": -2.3, "upper_mark_eV": -0.2}, "S 3p": {"electrons_per_atom": 4.5, "centre_eV": -3.32, "lower_mark_eV": -5.0, "upper_mark_eV": -1.3}}, "states_at_the_fermi_level_per_eV_per_atom": 0.66, "mean_states_per_eV_per_atom_in_ranges_from_the_fermi_level": {"−1.5 to 0 eV": 1.18, "−0.3 to 0 eV": 0.82, "0 to 0.3 eV": 0.34, "0 to 1.5 eV": 0.43}, "shares_at_the_fermi_level_percent": {"Pu 5f": 71, "S 3p": 12, "Pd 4d": 11, "Pu 6d": 3, "Tl 6p": 1, "the rest": 2}, "states_at_the_fermi_level_per_eV_per_atom_of_its_element": {"Tl 6s": 0.022, "Tl 6p": 0.035, "Pd 4d": 0.6, "Pu 6d": 0.082, "Pu 5f": 1.87, "S 3p": 0.16}}, "structure": {"cell": {"a": 4.006, "b": 13.795, "c": 13.965}, "sites": [["Tl", "4c", 0, 0.1134, 0.25], ["Pd", "4c", 0, 0.8374, 0.25], ["Pu", "8f", 0, 0.3673, 0.0648], ["S", "4a", 0, 0, 0], ["S", "4c", 0, 0.4347, 0.25], ["S", "8f", 0, 0.264, 0.605]], "relaxed_in": "r²SCAN", "starting_structure": "a calculated one from the Alexandria database"}, "ground_state": {"method": "r²SCAN", "program": "our DFT code", "energy_above_hull_meV_per_atom": 56, "magnetic_order": "ferrimagnetic"}, "notes_on_the_results": {"notes": ["Part of Tl 6p lies far down, among the s bands, which pull its lower mark down to −12.9 eV, and can pull its centre too, which comes out at −4.68 eV, so neither is given as a value.", "Part of Pu 6d lies far down, among the s bands, which pull its lower mark down to −13.0 eV, and can pull its centre too, which comes out at −4.93 eV, so neither is given as a value.", "Within 1.5 eV of the Fermi level the density of states, per eV and atom and averaged over about 0.1 eV, is highest (1.75) at −1.05 eV. It stays above half of that from −1.58 to −0.48 eV, which reaches beyond those 1.5 eV. Within 1.5 eV of the Fermi level it is lowest (0.097) at +1.40 eV.", "The remaining notes are on the crystal's structure and ground state.", "Spin–orbit coupling takes the ground state's density of states at the Fermi level from 0.66 to 0.86 per eV per atom. So large a change may come from a sharp peak, and is then unreliable."]}, "run_times": {"this_property": ["Our DFT code, r²SCAN single point with density of states (16 atoms, 243 k-points, 1,445-point k-mesh for the density of states, spin-polarised): 12 min on 16 vCPUs (Intel Xeon)."]}}